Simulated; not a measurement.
{"property": "how strain changes a point defect's energies", "host": "fluorite-type CoSi2", "formula": "CoSi2", "defect": "As on a site of Si", "symbol": "As_Si", "method": "Plane-wave PAW DFT, in a supercell of 96 sites with 6×6×6 k-points, Methfessel–Paxton smearing of 0.2 eV and the defect's own symmetry, at 0 K and without vibrations, dispersion or spin–orbit coupling. It started on that site and was rattled and relaxed, and no other site was searched. PBEsol relaxed the atoms to 0.005 eV/Å without strain, and to 0.01 at each strain of the series. r²SCAN and RPBE each moved the atoms again, without strain. Each method has its own lattice and elastic constants, and its cutoff's middle is 390 eV in PBEsol, 570 eV in r²SCAN and 390 eV in RPBE. Each relaxed cell was searched for lower electronic states of that symmetry. A strained one starts from the unstrained structure and magnetic order, so another form may come lower under strain. Dipoles come from the stress less the perfect supercell's, averaged over the defect's own symmetry.", "known_error": "On about 4×4×4 k-points the main method (PBEsol, or RPBE in Fe, Co and Ni) missed 63 measured volumes of solutes and vacancies in elemental metals by just over 25% of their mean size on average, with every clear sign right, which narrowly fails a mark that was set beforehand. It was worst in iron and for both vacancies that were checked, whose contractions came out about twice the measured ones. No compound was checked. The series' departures from straight lines depend on the k-mesh, and are unsure.", "definitions": "Strain and stress are positive in tension. The conventional cell's a lies along x and its b in the plane of x and y, and tensors are listed as xx, yy, zz, yz, xz and xy. The elastic dipole is minus the formation energy's slope in the strain, with the atoms' chemical potentials fixed. The relaxation volume is that energy's slope in the pressure, where 1 Å³ is 6.24 meV/GPa. It's the crystal's change of volume at a fixed number of sites. An atom's listed neighbours are only its nearest, and may leave out bonds that are over about a tenth longer. Under biaxial strain the crystal is a film on the named plane with a free face, and under uniaxial stress a bar along the named direction with free sides, both by linear elasticity.", "notes": [], "host_crystal": {"space_group": "Fm-3m", "a_b_c_Å": {"PBEsol": [5.312, 5.312, 5.312], "r²SCAN": [5.315, 5.315, 5.315], "RPBE": [5.391, 5.391, 5.391]}, "volume_per_atom_Å3": {"PBEsol": 12.49, "r²SCAN": 12.51, "RPBE": 13.05}, "bulk_modulus_GPa": {"PBEsol": 194, "r²SCAN": 197, "RPBE": 171}, "elastic_constants_in_PBEsol_GPa": {"C11": 263, "C12": 160, "C44": 96}}, "structure_in_PBEsol": {"point_group_within_0.04_Å": "-43m", "in_words": "One As has 4 Co at 2.30 Å, and lies on a site of Si, which in the perfect crystal has 4 neighbours at a mean 2.30 Å.", "nearest_atoms_Å": ["As 0.00 0.00 0.00", "Co -1.33 -1.33 -1.33", "Co -1.33 1.33 1.33", "Co 1.33 1.33 -1.33", "Co 1.33 -1.33 1.33"]}, "Bader_charges_and_volumes_in_PBEsol": "As -0.13 e and 15.5 Å³; the perfect host's Co -1.17 e and 13.5 Å³; the perfect host's Si +0.58 e and 12.0 Å³", "elastic_dipole_eV": {"PBEsol": [3.3, 3.3, 3.3, 0.0, 0.0, 0.0], "r²SCAN": [3.5, 3.5, 3.5, 0.0, 0.0, 0.0], "RPBE": [3.5, 3.5, 3.5, 0.0, 0.0, 0.0]}, "relaxation_volume_Å3": {"PBEsol": 2.7, "r²SCAN": 2.8, "RPBE": 3.3}, "slopes_of_the_formation_energy": {"meV_per_%_of_biaxial_strain": {"(0 0 1)": {"PBEsol": -26, "r²SCAN": -28, "RPBE": -26}}, "meV_per_%_of_strain_under_uniaxial_stress": {"[1 0 0]": {"PBEsol": -8, "r²SCAN": -9, "RPBE": -8}}}, "agreement_of_the_methods": "Each of the defect's volumes and slopes has 3 methods. Of the 3 that aren't close to zero, they agree on every sign, and their range is a median 7% of the largest size.", "series_in_PBEsol": {"hydrostatic_pressure": {"volume_change_%": [-1.5, 0.0, 1.5], "pressure_GPa": [3.02, 0.0, -2.81], "defect": {"change_in_formation_energy_meV": [50, 0, -49], "mean_distance_from_As_to_its_4_nearest_Co_Å": [2.29, 2.302, 2.313]}}, "biaxial_strain_on_(0 0 1)": {"strain_%": [-2.0, -1.0, 0.0, 1.0, 2.0], "stress_GPa": [-4.57, -2.27, 0.0, 2.28, 4.63], "volume_change_per_unit_strain": 0.78, "defect": {"change_in_formation_energy_meV": [58, 28, 0, -25, -50], "mean_distance_from_As_to_its_4_nearest_Co_Å": [2.29, 2.296, 2.302, 2.308, 2.315]}}, "uniaxial_stress_along_[1 0 0]": {"strain_%": [-1.0, 0.0, 1.0], "stress_GPa": [-1.47, 0.0, 1.36], "volume_change_per_unit_strain": 0.24, "defect": {"change_in_formation_energy_meV": [8, 0, -7], "mean_distance_from_As_to_its_4_nearest_Co_Å": [2.3, 2.302, 2.304]}}}, "run_times": ["PBEsol relaxation, in the DFT code (96 atoms): 35 s on 16 vCPUs (AMD EPYC).", "PBEsol relaxation and search for lower states of the perfect supercell, in the DFT code (96 atoms): 55 s on 16 vCPUs (AMD EPYC).", "PBEsol relaxation and search for lower states, in the DFT code (96 atoms): 221 s on 16 vCPUs (AMD EPYC).", "PBEsol relaxations and searches for lower states under strain of the perfect supercell, in the DFT code, 3 runs (96 atoms): 101 to 382 s each on 16 vCPUs (AMD EPYC).", "PBEsol relaxations and searches for lower states under strain, in the DFT code, 3 runs (96 atoms): 366 to 799 s each on 16 vCPUs (AMD EPYC).", "r²SCAN relaxation and search for lower states of the perfect supercell, in the DFT code (96 atoms): 144 s on 16 vCPUs (AMD EPYC).", "r²SCAN relaxation and search for lower states, in the DFT code (96 atoms): 429 s on 16 vCPUs (AMD EPYC).", "RPBE relaxation and search for lower states of the perfect supercell, in the DFT code (96 atoms): 84 s on 16 vCPUs (AMD EPYC).", "RPBE relaxation and search for lower states, in the DFT code (96 atoms): 208 s on 16 vCPUs (AMD EPYC)."]}